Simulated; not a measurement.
{"material": "amorphous AlN", "defect": "Ta in place of Al", "method": "These results are calculated by density functional theory, in the hybrid HSE06 unless a key names another functional. The film is modelled by 6 periodic cells, with no surface, which were chosen from 12 for a low energy and a wide gap. First the learned potential PET-MAD-S 1.6 quenched them from the melt at about 100 K/ps, with springs to keep hot anions from pairing. r²SCAN then aged each by keeping whichever of over 100 local disturbances lowered it, and r²SCAN+rVV10 relaxed it to zero stress. Plain r²SCAN then relaxed its atoms once more. Each site is a random Al atom of a cell. The film only relaxes about the defect, and isn't melted or annealed with it, so an impurity that was there during growth may be bonded otherwise. Our plane-wave PAW DFT code relaxed each charge at fixed volume and spin, first in r²SCAN (500 eV) from distorted starts and from the neighbouring charges' structures, and then in HSE06 (450 eV) from the best of those, at the k-point (¼, ¼, ¼), with Γ too for the band edges. Spin–orbit coupling and zero-point motion are left out. Charged cells have Kumagai and Oba's correction, and vertical levels that of Gake et al., both in our own code, with the film's dielectric constants from perturbation theory in r²SCAN, at Γ in one to three of its cells. A carrier that is trapped away from the defect gets a point charge of its own, even in a neutral cell. Where such a neutral has one pair and no spin, the defect's point charge is shifted by the dipole of the ions' moves. With a distant carrier the correction is rough, and can be off by more than the error stated below.", "known_error": "In our tests, mostly on vacancies, H and main-group guests in oxides and nitrides, a site's thermodynamic level in HSE06 moved by 0.05 eV in VASP at the same structures (root mean square), by 0.2 in a cell four times as large, and by 0.2 with 60% more starts, which moved a mean of six sites by 0.1. Most hardly moved, and a few by 1 eV or more. Those starts moved HSE06's vertical levels by 0.4 eV, and formation energies in both HSE06 and r²SCAN by 0.2, apart from two sites in Si₃N₄. Where we compared them, HSE06's gaps of such cells lay from about 1.5 eV under measured ones (SiO₂ and AlN) to about 1 over (Nb₂O₅), so whether a level near an edge is in a real film's gap isn't settled.", "check_against_measurements": "We found no measured level of an identified defect in an amorphous nitride. In HSE06, eleven vertical levels in amorphous oxides were 0.9 eV from measured absorption, photoemission and detrapping energies (root mean square), which misses our bar of 0.6, though an absorption also has the attraction that these leave out. The error in a change was 1.2 eV, against 2.1 for predicting none. HSE06's thermodynamic levels in two silicate glasses failed against redox potentials in melts: under 80% of pairs were in order, and changes were worse than predicting none. A melt compensates each charge and these cells don't, and the errors follow the defect's charge, by about 1 eV for each unit.", "definitions": "A level is the Fermi level at which two relaxed charges are equal in energy, whatever barrier lies between them. A vertical level keeps the atoms of its first charge, and has no attraction between electron and hole. Each method's edges are its own highest filled and lowest empty levels of the same cell with nothing added. They can be tail states, and they and the film's own traps can lie on the miscoordinated atoms that a fast quench leaves. U is the level at which a charge gains an electron less that at which it loses one. It is given only at sites where every carrier is on or beside the defect, and the spin on the Ta changes in both steps with no bond between anions made or broken, so its mean needn't be the difference of the mean levels. A carrier counts as spread if under about half of it lies in a sphere of 15 atoms' volume. So small a cell can't hold a shallow, hydrogen-like state. A state with no unpaired electron is spin-restricted. Each method has its own state of each charge, which is the lowest that it found before any correction, except that one with a spread carrier has to be 0.7 eV lower to count, and one with a carrier trapped elsewhere 0.5 eV. Charges that weren't tried can be lower, as the film itself can trap further carriers. A bond is any contact within 0.45 Å of the covalent radii's sum that no third atom bridges at over 80°. But two cations, or two anions, that have two N or O neighbours in common count as bonded only if they share a filled orbital near the gap. Formation energies have the Fermi level at the method's own valence edge, and exchange atoms with bcc Ta and fcc Al. They leave out what the glass itself gained, where undoing the defect shows a gain. If the Ta held all the change, its formal valence would be the charge plus 3. An atom's spin or share is that in its Voronoi cell. Where a state lists contacts between the film's cations, two that have an N or O neighbour in common appear only if they share a filled orbital near the gap. A real bond can be missing from that list.", "charges_tried": ["+2", "+1", "0", "−1"], "site": "5 of 6", "place_angstrom": [0.63, 9.84, 2.33], "bonds_of_the_Al_that_was_there_in_r2scan": "N at 1.90, N at 1.91, N at 1.93, N at 1.93 Å", "the_host_cells_atoms_by_number_of_bonds_in_r2scan": {"Al": {"3": 2, "4": 50, "5": 2}, "N": {"3": 3, "4": 48, "5": 3}}, "structure_before_relaxing_made_from_the_r2scan_host": {"lattice_angstrom": [[10.479, -0.015, 0.032], [-0.015, 10.631, 0.062], [0.032, 0.062, 10.522]], "positions_angstrom": {"Al1": [3.15, 1.69, 5.89], "Al2": [1.75, 6.84, 5.74], "Al3": [10.29, 4.78, 3.6], "Al4": [6.52, 10.63, 10.24], "Al5": [8.08, 7.09, 2.48], "Al6": [2.25, 2.77, 8.8], "Al7": [0.48, 4.71, 6.62], "Al8": [5.97, 8.87, 3.47], "Al9": [9.98, 8.97, 7.02], "Al10": [8.47, 1.55, 9.95], "Al11": [3.83, 9.45, 5.52], "Al12": [2.97, 8.74, 2.9], "Al13": [4.85, 1.46, 7.86], "Al14": [4.55, 6.6, 1.9], "Al15": [8.0, 0.51, 7.07], "Al16": [7.97, 5.59, 5.41], "Al17": [8.32, 9.63, 1.28], "Al18": [9.01, 6.24, 8.34], "Al19": [2.17, 10.35, 8.19], "Al20": [5.87, 0.84, 5.16], "Al21": [10.29, 8.22, 10.36], "Al22": [2.81, 4.69, 3.76], "Al23": [1.4, 5.69, 9.27], "Al24": [7.61, 2.98, 6.95], "Al25": [4.69, 9.55, 8.3], "Al26": [9.5, 5.53, 0.59], "Al27": [3.67, 4.59, 6.86], "Al28": [9.61, 3.19, 1.52], "Al29": [6.46, 1.45, 2.33], "Al30": [1.29, 6.65, 1.68], "Al31": [5.45, 3.51, 4.5], "Al32": [6.77, 8.62, 6.18], "Al33": [7.8, 8.93, 8.92], "Al34": [0.27, 1.67, 6.6], "Al35": [8.44, 10.18, 4.32], "Al36": [1.11, 10.14, 5.19], "Al37": [10.3, 7.6, 4.13], "Al38": [8.29, 2.49, 4.54], "Al39": [2.15, 4.25, 1.29], "Al40": [4.29, 5.2, 9.83], "Al41": [3.2, 1.28, 3.08], "Al42": [3.3, 7.14, 7.7], "Al43": [6.4, 7.1, 0.09], "Al44": [0.46, 1.57, 3.57], "Al45": [6.67, 4.56, 1.71], "Al46": [0.76, 0.87, 0.32], "Al47": [4.6, 3.0, 1.59], "Al48": [9.87, 3.48, 9.01], "Al49": [4.78, 6.69, 4.98], "Al50": [6.12, 6.61, 7.74], "Al51": [3.08, 8.1, 10.41], "Al52": [7.17, 4.3, 9.81], "Al53": [3.65, 0.27, 0.32], "N54": [0.52, 8.19, 5.66], "N55": [8.35, 9.56, 6.15], "N56": [5.46, 4.02, 0.19], "N57": [6.38, 1.46, 6.85], "N58": [1.44, 0.96, 2.08], "N59": [7.03, 8.83, 0.12], "N60": [2.55, 4.32, 9.96], "N61": [4.51, 6.86, 0.05], "N62": [4.45, 1.88, 4.63], "N63": [1.21, 5.18, 4.79], "N64": [0.7, 3.12, 7.72], "N65": [4.61, 1.12, 1.71], "N66": [10.1, 2.3, 10.51], "N67": [3.46, 7.63, 5.92], "N68": [1.12, 8.05, 2.85], "N69": [10.17, 9.85, 0.72], "N70": [7.52, 0.82, 0.94], "N71": [9.23, 7.23, 1.07], "N72": [8.23, 4.23, 0.87], "N73": [10.2, 10.42, 3.93], "N74": [2.76, 10.07, 4.18], "N75": [8.03, 3.07, 8.78], "N76": [2.99, 3.21, 2.56], "N77": [7.16, 3.85, 5.32], "N78": [7.3, 1.01, 3.95], "N79": [6.04, 3.28, 2.76], "N80": [4.96, 0.36, 9.4], "N81": [1.91, 5.82, 7.39], "N82": [6.17, 8.52, 7.93], "N83": [3.09, 8.7, 8.66], "N84": [1.46, 1.66, 5.15], "N85": [6.47, 6.35, 1.88], "N86": [8.98, 1.88, 6.21], "N87": [9.02, 6.21, 3.88], "N88": [6.53, 6.78, 5.82], "N89": [3.71, 0.08, 6.93], "N90": [3.1, 9.31, 1.16], "N91": [3.58, 2.82, 7.44], "N92": [2.9, 5.79, 2.19], "N93": [2.22, 0.99, 9.6], "N94": [9.24, 5.37, 6.74], "N95": [5.63, 9.62, 5.1], "N96": [1.43, 7.2, 10.4], "N97": [7.24, 6.08, 9.14], "N98": [9.44, 8.08, 8.59], "N99": [7.76, 8.91, 3.01], "N100": [4.2, 4.88, 5.02], "N101": [8.02, 0.14, 8.86], "N102": [0.66, 10.47, 7.12], "N103": [4.56, 7.74, 3.34], "N104": [0.38, 4.84, 1.72], "N105": [4.53, 5.74, 8.02], "N106": [10.12, 5.24, 9.42], "N107": [9.69, 2.97, 3.39], "Ta108": [0.63, 9.84, 2.33]}}, "gap_in_hse06_ev": 3.39, "gap_in_r2scan_ev": 2.66, "levels": [{"charges": "+2/+1", "above_valence_edge_in_hse06_ev": 2.55, "below_conduction_edge_in_hse06_ev": 0.84, "above_valence_edge_in_r2scan_ev": 1.93}, {"charges": "+1/0", "above_valence_edge_in_hse06_ev": 2.31, "below_conduction_edge_in_hse06_ev": 1.08, "above_valence_edge_in_r2scan_ev": 1.8, "notes_on_hse06": ["Here a carrier lies mainly on the film's atoms beyond the defect's first neighbours at charge 0, in a trap that the film has anyway or that the defect made."]}, {"charges": "0/−1", "above_valence_edge_in_hse06_ev": 3.33, "below_conduction_edge_in_hse06_ev": 0.06, "above_valence_edge_in_r2scan_ev": 3.14, "notes_on_hse06": ["Here a carrier lies mainly on the film's atoms beyond the defect's first neighbours at charge 0 and −1, in a trap that the film has anyway or that the defect made."]}, {"charges": "+2/0", "above_valence_edge_in_hse06_ev": 2.43, "below_conduction_edge_in_hse06_ev": 0.96, "above_valence_edge_in_r2scan_ev": 1.87, "notes_on_hse06": ["Here a carrier lies mainly on the film's atoms beyond the defect's first neighbours at charge 0, in a trap that the film has anyway or that the defect made."]}], "vertical_levels": [{"from_charge": "+1", "to_charge": "+2", "above_valence_edge_in_hse06_ev": 1.5, "below_conduction_edge_in_hse06_ev": 1.89}], "states_in_hse06": [{"charge": "+2", "unpaired_electrons": 0, "lowest_of_the_charges_tried_at_fermi_levels": "below 2.43 eV", "formation_energy_in_r2scan_ev": -1.63, "correction_included_in_hse06_ev": 1.15, "bonds_of_the_added_Ta": "N at 1.91, N at 1.95, N at 1.99, N at 2.16, N at 2.26, N at 2.78 Å", "unpaired_electrons_tried_in_either_method": [0], "starts": {"HSE06": 1, "r²SCAN": 9}, "largest_force_ev_per_angstrom": 0.042, "relaxed_positions_of_atoms_that_moved_over_0.15_angstrom": {"Al12": [3.04, 8.59, 2.98], "Al37": [10.3, 7.85, 4.15], "Al41": [3.46, 1.15, 3.25], "Al44": [1.02, 2.19, 3.42], "Al46": [0.67, 0.94, 0.16], "N58": [1.22, 1.01, 1.99], "N68": [1.31, 7.83, 2.96], "N73": [10.19, 9.84, 3.84], "N76": [2.73, 3.05, 2.74], "N90": [2.85, 9.36, 1.23], "N92": [3.0, 5.6, 2.17], "Ta108": [0.83, 9.78, 2.15]}}, {"charge": "+1", "unpaired_electrons": 1, "carriers": "on or beside the defect", "formation_energy_in_r2scan_ev": 0.3, "correction_included_in_hse06_ev": 0.41, "bonds_of_the_added_Ta": "N at 1.95, N at 2.06, N at 2.08, N at 2.09, N at 2.36, N at 2.72 Å", "atoms_with_most_spin": [{"atom": "Ta108", "spin": 0.41}, {"atom": "Al37", "spin": 0.18, "from_the_added_atom_angstrom": 2.9, "bonds": "N at 1.82, N at 1.86, N at 1.91 Å"}], "other_minima": [{"uncorrected_energy_over_this_in_hse06_ev": -0.28, "unpaired_electrons": 1, "carriers": "some trapped elsewhere in the film"}], "unpaired_electrons_tried_in_either_method": [1], "starts": {"HSE06": 2, "r²SCAN": 11}, "largest_force_ev_per_angstrom": 0.056, "relaxed_positions_of_atoms_that_moved_over_0.15_angstrom": {"Al12": [3.05, 8.62, 2.96], "N68": [1.29, 7.84, 2.98], "N90": [2.83, 9.35, 1.23], "Ta108": [0.75, 9.73, 2.27]}}, {"charge": "0", "unpaired_electrons": 0, "carriers": "some trapped elsewhere in the film", "lowest_of_the_charges_tried_at_fermi_levels": "above 2.43 eV and below 3.33 eV", "formation_energy_in_r2scan_ev": 2.11, "correction_included_in_hse06_ev": 0.09, "bonds_of_the_added_Ta": "N at 1.91, N at 2.06, N at 2.13, N at 2.15, N at 2.15, N at 2.36 Å", "shortest_new_or_shortened_unbridged_contacts_between_the_films_cations": ["Al8–Al12 at 2.35 Å"], "trapped_pairs": [{"what": "a pair of electrons", "mainly_on": [{"atom": "Al8", "share": 0.25, "from_the_added_atom_angstrom": 5.2, "bonds": "N at 1.91, N at 1.91, N at 1.94, Al at 2.35 Å"}, {"atom": "Al12", "share": 0.18, "from_the_added_atom_angstrom": 2.9, "bonds": "N at 1.86, N at 1.92, N at 1.94, Al at 2.35 Å"}]}], "other_minima": [{"uncorrected_energy_over_this_in_hse06_ev": 0.45, "unpaired_electrons": 2}, {"uncorrected_energy_over_this_in_hse06_ev": 0.66, "unpaired_electrons": 0, "carriers": "on or beside the defect"}, {"uncorrected_energy_over_this_in_hse06_ev": 0.72, "unpaired_electrons": 2}, {"uncorrected_energy_over_this_in_hse06_ev": 0.75, "unpaired_electrons": 2}], "unpaired_electrons_tried_in_either_method": [0, 2], "starts": {"HSE06": 6, "r²SCAN": 15}, "largest_force_ev_per_angstrom": 0.043, "relaxed_positions_of_atoms_that_moved_over_0.15_angstrom": {"Al8": [6.18, 9.07, 3.44], "Al12": [3.99, 9.41, 2.66], "Al29": [6.32, 1.21, 2.36], "Al37": [9.92, 7.73, 4.14], "Al41": [3.18, 1.47, 3.08], "Al53": [3.58, 0.41, 0.18], "N58": [1.42, 1.17, 2.03], "N65": [4.45, 1.2, 1.6], "N68": [0.75, 7.92, 2.86], "N69": [10.31, 9.82, 0.74], "N74": [2.76, 10.07, 3.97], "N90": [2.9, 9.43, 1.14], "N99": [8.07, 8.8, 3.17], "N103": [4.76, 7.79, 3.38], "Ta108": [1.12, 9.7, 2.31]}}, {"charge": "−1", "unpaired_electrons": 1, "carriers": "some trapped elsewhere in the film", "lowest_of_the_charges_tried_at_fermi_levels": "above 3.33 eV", "formation_energy_in_r2scan_ev": 5.24, "correction_included_in_hse06_ev": 0.07, "bonds_of_the_added_Ta": "N at 1.93, N at 2.15, N at 2.23, N at 2.23, N at 2.23, N at 2.29 Å", "shortest_new_or_shortened_unbridged_contacts_between_the_films_cations": ["Al8–Al12 at 2.36 Å"], "atoms_with_most_spin": [{"atom": "Ta108", "spin": 0.68}], "trapped_pairs": [{"what": "a pair of electrons", "mainly_on": [{"atom": "Al8", "share": 0.26, "from_the_added_atom_angstrom": 5.1, "bonds": "N at 1.91, N at 1.91, N at 1.94, Al at 2.36 Å"}, {"atom": "Al12", "share": 0.17, "from_the_added_atom_angstrom": 2.8, "bonds": "N at 1.84, N at 1.93, N at 1.94, Al at 2.36 Å"}]}], "other_minima": [{"uncorrected_energy_over_this_in_hse06_ev": 0.56, "unpaired_electrons": 3, "carriers": "some away from the defect"}, {"uncorrected_energy_over_this_in_hse06_ev": 0.62, "unpaired_electrons": 1, "carriers": "on or beside the defect"}], "unpaired_electrons_tried_in_either_method": [1, 3], "starts": {"HSE06": 3, "r²SCAN": 17}, "largest_force_ev_per_angstrom": 0.045, "relaxed_positions_of_atoms_that_moved_over_0.15_angstrom": {"Al2": [1.66, 6.87, 5.61], "Al8": [6.17, 9.08, 3.44], "Al12": [3.97, 9.4, 2.65], "Al29": [6.3, 1.2, 2.37], "Al37": [9.91, 7.76, 4.12], "Al41": [3.17, 1.48, 3.06], "Al53": [3.59, 0.39, 0.18], "N58": [1.43, 1.17, 2.05], "N65": [4.45, 1.21, 1.6], "N68": [0.79, 7.87, 2.89], "N74": [2.77, 10.07, 4.01], "N90": [2.99, 9.42, 1.1], "N99": [8.07, 8.8, 3.18], "N103": [4.77, 7.78, 3.38], "Ta108": [1.19, 9.68, 2.4]}}]}